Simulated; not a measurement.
{"formula": "CsAs2Se3", "space_group": "Pnma", "property": "point defect", "of": {"defect": "interstitial H"}, "method": {"name": "DD-RSH-CAM supercell at one k-point, with the atoms held where r²SCAN+rVV10 left them after a search in PBEsol, and corrected for its size", "program": "VASP 6.6.1, with our DFT code for the band gap and the permittivities, and pydefect 0.10.1 for the correction", "known_error": "Hydrogen's levels were 0.13 eV from measured ones on average in eight semiconductors."}, "notes": ["Charges from +1 to −1 were calculated, in a supercell of 96 atoms whose images lie 14.9 Å apart. There, at one mean-value k-point, away from Γ, VASP relaxed 13 defect structures with PBEsol, and then, with r²SCAN+rVV10, the best at each charge that the defect held. A relaxation stops, often at its first step in the second functional, once it is predicted to gain under 4 meV more in the first or 8 meV in the second, and that gain is counted. One that runs out of steps may have up to 50 meV left. The size correction (after Kumagai and Oba) uses a static permittivity of 10.2 to 16.5 by axis.", "VASP then ran DD-RSH-CAM on four of the defect's structures and on the perfect cell, with the atoms held. Those are the states that were stable in r²SCAN or might become so, and the hybrid hasn't tested any other charge. The valence-band top is the perfect cell's highest level, moved by r²SCAN's step from its k-point to the true top, and the gap of 2.4 eV is DD-RSH-CAM's by our DFT code. DD-RSH-CAM's share of exact exchange falls from 100% at short range to 14% at long range, which is the inverse of the crystal's electronic permittivity, and is half way between at 0.4 Å.", "Only its likeliest places were calculated, so a lower one may have been missed. Only the nearest neighbours are listed, so longer bonds may be left out.", "The remaining notes are on the crystal's structure and ground state.", "The gap in r²SCAN+rVV10 is typically 20 to 30% too narrow, by our tests."], "structure": {"cell": {"a": 14.734, "b": 7.474, "c": 13.357}, "sites": [["Cs", "4c", 0.0808, 0.25, 0.0964], ["Cs", "4c", 0.4061, 0.25, 0.0886], ["As", "4c", 0.2896, 0.25, 0.434], ["As", "4c", 0.4852, 0.25, 0.7785], ["As", "8d", 0.2439, 0.5812, 0.2275], ["Se", "4c", 0.0945, 0.25, 0.5936], ["Se", "4c", 0.3918, 0.25, 0.57], ["Se", "8d", 0.1151, 0.5117, 0.3372], ["Se", "8d", 0.1396, 0.0085, 0.8545]], "relaxed_in": "r²SCAN+rVV10", "starting_structure": "a calculated one from the Materials Project"}, "values": {"host_band_gap_eV": 2.35, "stable_charges": [1, -1], "transition_levels": [{"charges": "+1/-1", "above_valence_band_eV": 1.23, "below_conduction_band_eV": 1.12}]}, "ground_state": {"method": "r²SCAN+rVV10", "program": "our DFT code", "energy_above_hull_meV_per_atom": 0, "magnetic_order": "none"}, "notes_on_the_results": {"notes": ["As the Fermi level rises through the gap, the defect's charge goes from +1 to −1. (+1/−1) lies 1.23 eV above the valence-band top and 1.12 eV below the conduction-band bottom. It takes more than one electron at once (negative U), and there the charge 0 lies 0.49 eV higher.", "Counting from the valence-band top, the study from r²SCAN+rVV10's energies, in HSE06's gap of 2.1 eV, has (+1/−1) at 0.92 eV. That puts (+1/−1) 1.15 eV below HSE06's conduction-band bottom.", "At a charge of +1, it has 1 Se at 1.49 Å. At a charge of −1, it has 1 As at 1.53 Å, and one As atom has moved 0.8 Å towards it."]}, "run_times": {"this_property": ["Our DFT code, r²SCAN DFPT permittivity and Born charges with their ground state (48 atoms, 12 k-points, further k-points of its own for the field's response): 2.1 min on 16 vCPUs (AMD EPYC).", "Our DFT code, RPA@r²SCAN dielectric matrix at one q-point with its ground state (48 atoms, 2 k-points, 6,136 empty bands, 100 eV screening cutoff): 96 min on 16 vCPUs (Intel Xeon).", "Our DFT code, DD-RSH-CAM single point (48 atoms, 4 k-points): 14 min on 32 vCPUs (Intel Xeon).", "Our DFT code, DD-RSH-CAM's screened stand-in single point with band energies (48 atoms, 4 k-points, bands at 3 k-points): 3.2 h on 32 vCPUs (Intel Xeon).", "Our DFT code, r²SCAN single point, 2 runs (48 atoms): 22 s (12 k-points) and 33 s (45 k-points) on 16 vCPUs (AMD EPYC).", "Our DFT code, r²SCAN single point with band energies, 3 runs (48 atoms): from 36 s (16 k-points, bands at 4 k-points) to 1.9 min (12 k-points, bands at 57 k-points) on 16 vCPUs (AMD EPYC), summing to 4.0 min.", "Our DFT code, HSE06 single point with band energies (48 atoms, 4 k-points, bands at 3 k-points): 1.9 h on 32 vCPUs (AMD EPYC).", "Our DFT code, r²SCAN DFPT Γ-point phonons, permittivity and Born charges with their ground state (48 atoms, 12 k-points, further k-points of its own for the field's response): 8.6 min on 16 vCPUs (AMD EPYC).", "pydefect, finite-size charge corrections, 40 runs: 2 to 4 s each on 4 vCPUs, summing to 98 s.", "Its runs, timed or not, include those on the perfect crystal, and the semilocal search for the defect's structures."]}}